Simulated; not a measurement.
{"formula": "GaZrF5", "space_group": "P2_1/c", "property": "band gap", "method": {"name": "HSE06, without phonons or spin–orbit coupling, but for the values that name the coupling", "program": "dft"}, "notes": ["HSE06's band edges were sought on its k-mesh, at points where the ground state's bands lie at or near their edges, and where its own levels pointed to a narrower gap. So a place that symmetry doesn't fix is usually taken from those bands, and is only rough.", "Coordinates of k are in the reciprocal axes of the conventional cell."], "caution": "The crystal's structure or ground state is in some doubt; see the notes after the results.", "structure": {"cell": {"a": 6.698, "b": 8.001, "c": 7.87, "beta": 108.39}, "sites": [["Ga", "4e", 0.0295, 0.0984, 0.3353], ["Zr", "4e", 0.4911, 0.6607, 0.6622], ["F", "4e", 0.1843, 0.7084, 0.6405], ["F", "4e", 0.2017, 0.2236, 0.715], ["F", "4e", 0.3118, -0.002, 0.9516], ["F", "4e", 0.4816, 0.5632, 0.2054], ["F", "4e", 0.4983, 0.213, 0.5628]], "relaxed_in": "r²SCAN", "starting_structure": "a guess, made by putting other elements into another crystal's structure, and relaxing or resizing it with learned potentials"}, "values": {"band_gap_eV": 4.33, "gap_type": "indirect", "valence_top_at": "near k = (0.4, 0, −0.6)", "conduction_bottom_at": "Γ", "least_direct_gap_eV": 4.37, "least_direct_gap_at": "Γ", "band_gap_with_spin_orbit_eV": 4.33}, "ground_state": {"method": "r²SCAN", "program": "dft", "energy_above_hull_meV_per_atom": 90, "band_gap_eV": 3.57, "magnetic_order": "none"}, "notes_on_the_results": {"notes": ["Spin–orbit coupling doesn't change the gap in r²SCAN on this structure, and so is taken not to change HSE06's.", "The remaining notes are on the crystal's structure and ground state.", "The crystal's relaxation moved far from the starting structure."], "on_the_method": {"known_error": "In our tests on ten ionic halides to which it gave 4 to 6 eV, HSE06 was 1.1 to 2.6 eV narrower than the measured band gap."}}, "run_times": {"this_property": ["HSE06 single point with band energies (28 atoms, 20 k-points, bands at 7 k-points): 25 s on 16 vCPUs (AMD EPYC).", "r²SCAN+SOC single point with band energies (28 atoms, 24 k-points, with a search for the band edges over many further k-points): 24 s on 16 vCPUs (AMD EPYC).", "Together these used 13 vCPU-minutes.", "Of these, the runs added for a study of the band edges with spin–orbit coupling (methods run: r²SCAN+SOC) used 6.4 vCPU-minutes.", "A calculation may also rest on runs that weren't added for it."]}}